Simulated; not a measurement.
{"formula": "CaBr2·6H2O", "space_group": "P321", "property": "doping limits", "method": {"name": "r²SCAN+rVV10 supercells of the charged native defects, at one k-point, corrected for their size, and set against HSE06's band edges", "program": "VASP 6.6.1, with our DFT code for the band edges and the permittivity, and pydefect 0.10.1 for the correction", "known_error": "Where two crystals' limits differed by 0.75 eV or more, the one with the lower value had reached the higher measured carrier density in 26 of 26 p-type pairs, mostly against three oxides, and 36 of 47 n-type ones, and in wide gaps the limits can be too hopeful by 0.7 eV or more."}, "notes": ["The limits are from vacancies of Ca, O, H and Br; interstitial Ca, O, H and Br; the antisites O on Ca, O on H, Br on O, Br on Ca, Br on H, Ca on O, Ca on Br, H on O, O on Br and H on Ca. Net charges are in brackets, with any spin. With its electrons paired, each is taken at its usual charges, or, if it has none, at growing charges of both signs, up to one that is too great for it, and beyond 4 only as far as its ions' full charges lead. Unpaired electrons are tried where one of those states has a level for them. A listed state needn't be the defect's stable one anywhere in the gap, and at a high charge may include carriers that the host traps beside it. The supercell has 126 atoms, and its images lie 11.2 Å apart. There, at one mean-value k-point, away from Γ, VASP relaxed 83 defect structures with PBEsol, and then, with r²SCAN+rVV10, each defect's best at each charge that it held. A relaxation stops, often at its first step in the second functional, once it is predicted to gain under 4 meV more in the first or 8 meV in the second, and that gain is counted. One that runs out of steps may have up to 50 meV left. The size correction (after Kumagai and Oba) uses a static permittivity of 5.4 to 9.3 by axis.", "A limit is the Fermi level at which the first of these native defects costs nothing, and says nothing of whether a dopant dissolves or is shallow. The growth may be as rich in Br as the element is at 0 K, and isn't limited by the hot gas.", "The remaining notes are on the crystal's structure and ground state.", "The gap in r²SCAN+rVV10 is typically 20 to 30% too narrow, by our tests."], "structure": {"cell": {"a": 8.053, "c": 3.903}, "sites": [["Ca", "1a", 0, 0, 0], ["O", "3e", 0.3015, 0, 0], ["O", "3f", 0.7952, 0, 0.5], ["H", "6g", 0.0968, 0.4229, 0.0984], ["H", "6g", 0.1097, 0.7759, 0.5286], ["Br", "2d", "1/3", "2/3", 0.4447]], "relaxed_in": "r²SCAN+rVV10", "starting_structure": "a measured one from the Crystallography Open Database"}, "values": {"host_band_gap_eV": 5.37, "p_type_limit_above_valence_band_eV": null, "n_type_limit_below_conduction_band_eV": null, "growth_for_these_limits": "the best for each doping"}, "ground_state": {"method": "r²SCAN+rVV10", "program": "our DFT code", "energy_above_hull_meV_per_atom": 0, "magnetic_order": "none"}, "notes_on_the_results": {"notes": ["Aligned by the mean electrostatic potential, HSE06's valence-band top lies 0.44 eV below r²SCAN+rVV10's, and its conduction-band bottom 0.38 eV above r²SCAN+rVV10's, whose gap is 4.54 eV with the supercell's settings. HSE06 can make a gap this wide too narrow, and both limits too hopeful. In our tests the limits were up to 0.7 eV too hopeful in main-group oxides and nitrides, and the gaps fell shortest in salts, while those of titanates and a tantalate were about right. The chemical potentials are bounded by the crystal's competing phases, calculated in our DFT code with r²SCAN+rVV10 at 0 K, and by H₂ and O₂ at 1000 K and 1 bar, with free energies from CODATA and the NIST-JANAF tables. Any lower form of its own formula is ignored.", "p-type limit: not settled, since the atoms didn't settle around the O vacancy (2+), which might pin first. The structures that did settle put it at 0.26 eV or more, counted from the valence-band top into the gap. With the Fermi level at that value, the Br vacancy (+) costs nothing. This is with chemical potentials, counted from the elements at 0 K, of −7.42 eV for Ca, −1.10 eV for O, −1.06 eV for H and 0.00 eV for Br, in equilibrium with elemental Br, O₂ gas at 1000 K and 1 bar and solid (H₃O)Br·2H₂O from the Materials Project.", "In that growth, with the Fermi level at the valence-band top, the formation energies, in the order in which the donors would pin it, are −0.26 eV for the Br vacancy (+), −0.04 eV for interstitial Br (+), 0.06 eV for interstitial Ca (2+), 0.07 eV for interstitial H (+), 1.02 eV for Br on O (+), 2.61 eV for O on H (+) and 7.77 eV for Ca on Br (+). For a lower form of O on H (+), O on H (3+), Br on Ca (+), Br on H (2+), Br on H (4+), Ca on O (2+), Ca on O (4+), Ca on Br (3+), Ca on Br (2+) and H on O (+) there is only a rough estimate from PBEsol, by which each would pin the Fermi level later. Around the Br vacancy (+), its 6 nearest H (at first 2.36 to 2.39 Å away) move about 0.25 Å outwards.", "n-type limit: not settled, since the atoms didn't settle around the Ca vacancy (2−), O on Br (−) and H on Ca (−), which might pin first. The structures that did settle put it at 2.11 eV or more, counted from the conduction-band bottom into the gap. With the Fermi level at that value, the H vacancy (−) costs nothing. This is with chemical potentials, counted from the elements at 0 K, of −5.22 eV for Ca, −1.81 eV for O, −0.71 eV for H and −1.10 eV for Br, in equilibrium with H₂ gas at 1000 K and 1 bar, solid Ca(OH)₂ from the Materials Project and solid Ca(OH)Br from OQMD.", "In that growth, with the Fermi level at the conduction-band bottom, the formation energies, in the order in which the acceptors would pin it, are −2.11 eV for the H vacancy (−), −0.94 eV for interstitial Br (−), −1.58 eV for Br on Ca (2−, spin 1/2), 0.38 eV for interstitial H (−), 0.83 eV for O on H (−), 1.43 eV for Br on Ca (−) and 2.73 eV for the Br vacancy (−). For interstitial O (2−), a lower form of interstitial Br (−), a lower form of interstitial H (−), O on Ca (2−), O on Ca (4−), O on H (3−), Br on Ca (3−), Br on H (2−), Ca on Br (−) and Ca on Br (3−) there is only a rough estimate from PBEsol, by which each would pin the Fermi level later. Around the H vacancy (−), one H atom nearby moves 1.1 Å, to lie between two empty sites, and then has 1 O at 1.04 Å.", "O on Ca (2+) and Br on Ca (3+) are left out, since each doesn't hold that charge here, and takes electrons from the valence band or from distant atoms. Br on H (4−), Br on H (3−), Ca on O (2−) and Ca on O (−) are left out, since each doesn't hold that charge here, and gives electrons to the conduction band or to distant atoms. Whether a defect holds a charge was tested only in PBEsol or r²SCAN, so a state that is left out might be held with the Fermi level between r²SCAN's band edge and HSE06's. One of the runs for each of Br on Ca (3+) and O on Ca (4−) gave no usable energy, so a cheaper form may have been missed.", "The remaining notes are on the crystal's structure and ground state.", "Its volume ends 5% smaller than in the measured structure from which it began. The calculation leaves out thermal and zero-point expansion."]}, "run_times": {"this_property": ["Our DFT code, r²SCAN single point, 2 runs (21 atoms): 8 s (45 k-points) and 10 s (250 k-points) on 4 vCPUs (AMD EPYC).", "Our DFT code, r²SCAN single point with band energies (21 atoms, 45 k-points, bands at 71 k-points): 7 s on 16 vCPUs (AMD EPYC).", "Our DFT code, r²SCAN single point with band energies (21 atoms, 45 k-points, bands at 4 k-points): 9 s on 4 vCPUs (AMD EPYC).", "Our DFT code, HSE06 single point (21 atoms, 36 k-points): 20 s on 16 vCPUs (Intel Xeon).", "Our DFT code, r²SCAN single point with band energies (21 atoms, 128 k-points, bands at 4 k-points): 12 s on 4 vCPUs (AMD EPYC).", "Our DFT code, r²SCAN DFPT Γ-point phonons, permittivity and Born charges with their ground state (21 atoms, 45 k-points, further k-points of its own for the field's response): 29 s on 16 vCPUs (AMD EPYC).", "pydefect, finite-size charge corrections, 95 runs: 2 to 4 s each on 4 vCPUs, summing to 4.8 min.", "Our DFT code, r²SCAN DFPT permittivity and Born charges with their ground state (21 atoms, 45 k-points, further k-points of its own for the field's response): 13 s on 16 vCPUs (Intel Xeon).", "Our DFT code, RPA@r²SCAN dielectric matrix at one q-point with its ground state (21 atoms, 2 k-points, 914 empty bands, 150 eV screening cutoff): 17 s on 16 vCPUs (AMD EPYC).", "Our DFT code, DD-RSH-CAM single point (21 atoms, 36 k-points): 31 s on 16 vCPUs (AMD EPYC).", "Its runs, timed or not, include those on the perfect crystal, and any on an element, but not those behind its hull of competing phases."]}}